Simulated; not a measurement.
{"formula": "SrSiO3", "space_group": "P-1", "property": "point defect", "of": {"defect": "interstitial O"}, "method": {"name": "r²SCAN supercell at one k-point, searched from several starting structures in PBEsol, corrected for its size, and set against HSE06's band edges", "program": "VASP 6.6.1, with our DFT code for the band edges and the permittivity, and pydefect 0.10.1 for the correction", "known_error": "This sort of defect wasn't checked systematically, but donors' levels deeper than 0.1 eV were 0.4 eV from measured ones on average, and anion vacancies' 0.6 eV; formation energies were 0.5 eV off for Schottky and Frenkel pairs, nearly all in halides, and a like calculation of neutral oxygen vacancies was 0.8 eV off."}, "notes": ["Charges from +2 to −2 were calculated, in a supercell of 90 atoms whose images lie 11.0 Å apart. There, at one mean-value k-point, away from Γ, VASP relaxed 17 defect structures with PBEsol, and then, with r²SCAN, the best at each charge that the defect held. A relaxation stops, often at its first step in the second functional, once it is predicted to gain under 4 meV more in the first or 8 meV in the second, and that gain is counted. One that runs out of steps may have up to 50 meV left. The size correction (after Kumagai and Oba) uses a static permittivity of 7.7 to 8.3 by axis.", "The remaining notes are on the crystal's structure and ground state.", "A real form can lie above another if it is made at high pressure or temperature. DFT can also misrank two forms, as r²SCAN puts rutile above anatase, and hcp Co above bcc.", "The gap in r²SCAN is typically 20 to 30% too narrow, by our tests."], "caution": "Some of these results are doubtful; see the notes after them.", "structure": {"cell": {"a": 6.944, "b": 6.957, "c": 9.705, "alpha": 69.54, "beta": 83.24, "gamma": 75.49}, "sites": [["Sr", "2i", 0.0789, 0.4124, 0.3373], ["Sr", "2i", 0.2402, 0.251, 0.9976], ["Sr", "2i", 0.4127, 0.7704, 0.349], ["Si", "2i", 0.0445, 0.0179, 0.7044], ["Si", "2i", 0.2691, 0.7698, 0.9786], ["Si", "2i", 0.3849, 0.6636, 0.7071], ["O", "2i", 0.0318, 0.7413, 0.3943], ["O", "2i", 0.1335, 0.6034, 0.0554], ["O", "2i", 0.1363, 0.1009, 0.2611], ["O", "2i", 0.1373, 0.9937, 0.862], ["O", "2i", 0.2342, 0.8939, 0.622], ["O", "2i", 0.2731, 0.4756, 0.7377], ["O", "2i", 0.3822, 0.8371, 0.0824], ["O", "2i", 0.4254, 0.3718, 0.4004], ["O", "2i", 0.4403, 0.6866, 0.8612]], "relaxed_in": "r²SCAN", "starting_structure": "a calculated one from the Materials Project"}, "values": {"host_band_gap_eV": 6.19, "stable_charges": [1, 0, -1, -2], "transition_levels": [{"charges": "+1/0", "above_valence_band_eV": 0.8, "below_conduction_band_eV": 5.39}, {"charges": "0/-1", "above_valence_band_eV": 2.71, "below_conduction_band_eV": 3.49}, {"charges": "-1/-2", "above_valence_band_eV": 3.16, "below_conduction_band_eV": 3.03}], "formation_energy_with_fermi_level_at_valence_band_top_eV": {"+1": 1.75, "0": 2.55, "-1": 5.25, "-2": 8.42}, "formation_energy_with_fermi_level_in_mid_gap_eV": 2.16, "growth_for_these_energies": {"favours_the_defect": "most", "chemical_potentials_from_elements_at_0_K_eV": {"O": -1.1}, "in_equilibrium_with": ["O₂ gas at 1000 K and 1 bar"]}, "opposite_growth": {"chemical_potentials_from_elements_at_0_K_eV": {"O": -4.74}, "in_equilibrium_with": ["elemental Si", "solid Sr₂SiO₄ from the Materials Project"], "adds_to_formation_energy_eV": 3.63}, "unpaired_electrons": {"+1": 1, "0": 0, "-1": 1, "-2": 0}, "capture_of_a_carrier": {"charge_before": -2, "captures": "hole", "zero_phonon_line_eV": 3.16, "relaxation_energy_eV": 1.09, "mean_phonon_energy_meV": 58, "huang_rhys_factor": 18.8, "classical_barrier_to_nonradiative_capture_eV": 0.99, "emission_peak_if_radiative_eV": 2.08, "emission_width_at_300_K_eV": 0.66}}, "ground_state": {"method": "r²SCAN", "program": "our DFT code", "energy_above_hull_meV_per_atom": 16, "magnetic_order": "none"}, "notes_on_the_results": {"notes": ["Aligned by the mean electrostatic potential, HSE06's valence-band top lies 0.81 eV below r²SCAN's, and its conduction-band bottom 0.23 eV above r²SCAN's, whose gap is 5.15 eV with the supercell's settings. Unless it is said below, a deep level stays put while those edges move, so its depth changes by that edge's shift.", "At a charge of −2, it has 1 Si at 1.72 Å and 2 Sr at 2.39 to 2.59 Å. At a charge of −1, with one unpaired electron and 65% of the atoms' spin on one O, it has 1 Si at 1.76 Å and 1 Sr at 2.60 Å. At a charge of 0, it has 1 O at 1.50 Å. At a charge of +1, with one unpaired electron and 76% of the atoms' spin on two O, it has 1 O at 1.36 Å.", "From its element at 0 K, whatever else that would form, it costs 1.10 eV less.", "At a charge of −2 the defect can capture a hole from the valence-band top, which frees 3.16 eV. The atoms then move, by 3.2 amu^½ Å in mass-weighted distance, and give 1.09 eV to phonons, so the emission peaks at 2.08 eV. Of that relaxation, 0.45 eV is the correction for the cell's size, mostly for the ions' polarisation beyond it. The motion and its forces are only those within the cell. By the forces that set off that motion, the phonons' mean energy is 58 meV, and so the Huang–Rhys factor is 19. That makes the band 0.59 eV wide at half its height in the cold, and 0.66 eV at 300 K. The two states' parabolas cross 0.99 eV up, which is the classical barrier to capture without light. Any error in HSE06's gap passes into these energies. Stiff modes rule the phonons' mean energy, so the Huang–Rhys factor is a lower bound. The hole is taken from its band's edge, though by this method it first traps itself in this crystal, by 0.95 eV, which would lower the zero-phonon line by as much. In our tests in GaN, this method's emission peaks were 0.15 to 0.9 eV too low.", "O₂ is taken as no richer than at 1000 K and 1 bar, and all else is at 0 K. With the Fermi level less than 1.98 eV below the conduction-band bottom its energy is below zero, so it would form until it had pushed the Fermi level back.", "The level (+1/0) lies inside r²SCAN's own valence band, and would leave the gap if it moved with that edge to HSE06's. By this method, the last hole at a charge of +1 is bound hardly more deeply, if at all, than one that traps itself in the perfect crystal, which gains 0.95 eV with its self-interaction avoided. So it may belong or pass to the host, and that charge may not be stable. Each charge's spin was chosen at a k-point that splits degenerate levels, and in PBEsol unless another came close there, so a higher one may be the true one. Only its likeliest places were calculated, so a lower one may have been missed. Only the nearest neighbours are listed, so longer bonds may be left out. HSE06 often makes so wide a gap too narrow, by a few tenths of an eV or, in the widest, by over 2 eV, so levels may lie further from one edge or both than is given, and one just inside the true gap may be missed. The edges' error also passes into the formation energies of charged states, and of those with a shallow or localised carrier.", "The remaining notes are on the crystal's structure and ground state.", "The crystal lies 16 meV per atom above another structure of this formula, a measured one (COD 2006166) in space group C2/c."]}, "run_times": {"this_property": ["Our DFT code, r²SCAN single point (30 atoms, 24 k-points): 8 s on 16 vCPUs (AMD EPYC).", "Our DFT code, HSE06 single point with band energies (30 atoms, 18 k-points, bands at 3 k-points): 2.3 min on 16 vCPUs (AMD EPYC).", "Our DFT code, r²SCAN single point with band energies (30 atoms, 60 k-points, bands at 4 k-points): 12 s on 16 vCPUs (AMD EPYC).", "Our DFT code, r²SCAN DFPT Γ-point phonons, permittivity and Born charges with their ground state (30 atoms, 24 k-points, further k-points of its own for the field's response): 94 s on 16 vCPUs (AMD EPYC).", "pydefect, finite-size charge corrections, 18 runs: 2 to 4 s each on 4 vCPUs, summing to 43 s.", "Its runs, timed or not, include those on the perfect crystal, and any on an element, but not those behind its hull of competing phases."]}}